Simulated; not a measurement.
{"formula": "K5OsO6", "space_group": "C2/m", "property": "Bader charges", "method": {"name": "r²SCAN, with Bader's analysis of the density", "program": "our DFT code", "known_error": "In our tests on over 100 crystals, our DFT code's and VASP's mean charges of an element differed by 0.01 e in the median, and by about 0.3 e at most, in perchlorates, where our DFT code's match a calculation with all the electrons."}, "notes": ["Sites are numbered by element in the order of the structure's list, and are given only where an element's atoms differ by 0.05 e or more.", "A Bader charge is not an oxidation state: in a salt it's usually smaller, and in an alloy it also counts how the atoms share the space.", "Our own script averages the atoms' charges, and gives any maximum of the density on a bond between two like atoms of a non-metal or metalloid to those atoms.", "The values leave out spin–orbit coupling.", "The remaining notes are on the crystal's structure and ground state.", "The magnetic orders were compared without spin–orbit coupling, which is strong on Os, and can change which is lowest.", "r²SCAN can choose the wrong magnetic order, or give one to a crystal that really has none."], "caution": "The crystal's structure or ground state is in some doubt; see the notes after the results.", "values": {"mean_charges_e": {"K": 0.83, "Os": 2.72, "O": -1.15}, "charges_of_unlike_sites_e": {"O1": -1.11, "O2": -1.17}, "mean_basin_volumes_Å3": {"K": 19.2, "Os": 9.8, "O": 15.4}}, "structure": {"cell": {"a": 6.333, "b": 10.868, "c": 6.139, "beta": 110.22}, "sites": [["K", "2a", 0, 0, 0], ["K", "4g", 0, 0.33, 0], ["K", "4h", 0, 0.1661, 0.5], ["Os", "2d", 0, 0.5, 0.5], ["O", "4i", 0.322, 0, 0.6865], ["O", "8j", 0.1885, 0.3744, 0.6947]], "relaxed_in": "r²SCAN", "starting_structure": "a calculated one, made by putting other elements into a structure from the Materials Project or the Crystallography Open Database and relaxing it with the learned potential PET-OMat"}, "ground_state": {"method": "r²SCAN", "program": "our DFT code", "energy_above_hull_meV_per_atom": 0, "magnetic_order": "antiferromagnetic"}, "notes_on_the_results": {"notes": ["The remaining notes are on the crystal's structure and ground state.", "Without a U, the gap in r²SCAN of a compound with moments on an open d shell can be several times too narrow."]}, "run_times": {"this_property": ["Our DFT code, r²SCAN single point with Bader charges (24 atoms, 256 k-points, spin-polarised): 35 s on 16 vCPUs (AMD EPYC)."]}}